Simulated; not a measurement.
{"formula": "Ta2Al", "space_group": "P4_2/mnm", "property": "relaxed structure and ground state", "method": {"name": "PBEsol", "program": "VASP 6.6.1", "in_general": "The crystal is relaxed with density functional theory in VASP, a plane-wave PAW code, using PBEsol, a GGA functional, with spin. DFT starts from a learned potential's guess (PET-MAD or PET-OMat) where that lies near the starting structure, and from the starting structure too where the guess goes far. A few collinear magnetic orders are tried wherever a moment survives, and the relaxation keeps the starting symmetry unless such an order lowers it. All this is at 0 K, for perfectly ordered crystals, without zero-point energy, spin–orbit coupling, a Hubbard U or long-range dispersion forces. VASP gives the energies, forces and stresses, and our own optimiser moves the atoms and the cell, with the stress corrected for the finite cutoff."}, "values": {"volume_Å3_per_atom": 16.7, "density_g_per_cm3": 12.89, "formation_energy_eV_per_atom": -0.246, "band_gap_eV": 0.0, "magnetic_order": "none"}, "structure": {"cell": {"a": 9.849, "c": 5.164}, "sites": [["Ta", "4f", 0.3975, 0.3975, 0], ["Ta", "8i", 0.1292, 0.4643, 0], ["Ta", "8j", 0.1816, 0.1816, 0.2518], ["Al", "2a", 0, 0, 0], ["Al", "8i", 0.0663, 0.7373, 0]], "relaxed_in": "PBEsol", "starting_structure": "a calculated one from the Materials Project", "before_relaxation": {"space_group": "P4_2/mnm", "cell": {"a": 9.905, "c": 5.195}, "sites": [["Ta", "4f", 0.398, 0.398, 0], ["Ta", "8i", 0.1292, 0.4642, 0], ["Ta", "8j", 0.1814, 0.1814, 0.2518], ["Al", "2a", 0, 0, 0], ["Al", "8i", 0.0664, 0.7376, 0]]}}, "notes_on_the_results": {"notes": ["Relaxed Ta₂Al: space group P4_2/mnm, 30 atoms in the primitive cell, 16.70 Å³ per atom, 12.89 g/cm³", "Neighbours: Ta1 has 9 Ta at 2.72 to 3.28 Å and 6 Al (2 at 2.95 and 4 at 3.05 Å). Ta2 has 10 Ta (2 at 2.64 to 2.72 and 8 at 3.11 to 3.19 Å) and 4 Al (1 at 2.76, 1 at 2.77 and 2 at 2.81 Å). Ta3 has 9 Ta (2 at 2.56 to 2.60 and 7 at 3.11 to 3.28 Å) and 5 Al (1 at 2.84, 2 at 2.85 and 2 at 2.88 Å). Al1 has 4 Al at 2.67 Å and 8 Ta (4 at 2.84 and 4 at 2.95 Å) [icosahedron]. Al2 has 2 Al at 2.67 and 2.73 Å and 10 Ta at 2.76 to 3.05 Å [icosahedron].", "Formation energy: −0.246 eV per atom, from bcc Ta (space group Im-3m) and fcc Al (space group Fm-3m).", "Magnetism: no moments. No lower state came from starting with parallel spins.", "Band gap (PBEsol): none, so it is a metal. The density of states at the Fermi level, averaged over about 0.1 eV, is 0.56 per eV per atom."]}, "run_times": {"this_calculation": ["The learned potential PET-MAD, first guess at the structure, which DFT may not use (30 atoms): 12 s on 4 vCPUs (Intel Xeon).", "VASP, PBEsol single point, 4 runs (30 atoms): from 1.8 min (12 k-points, spin-polarised, light settings) to 5.3 min (54 k-points, light settings) on 32 vCPUs (AMD EPYC), summing to 14 min.", "The learned potential PET-OMat, finite-difference Hessian to precondition DFT's relaxation (30 atoms): 15 s on 4 vCPUs (AMD EPYC).", "VASP, PBEsol relaxation (30 atoms, 54 k-points, 4 steps): 7.3 min on 32 vCPUs (AMD EPYC).", "VASP, PBEsol single point with band energies (30 atoms, 90 k-points, bands at 54 k-points): 18 min on 32 vCPUs (AMD EPYC).", "Together these used 21 vCPU-hours."]}}